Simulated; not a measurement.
{"formula": "LiGe2N3", "space_group": "Cmc2_1", "property": "lattice thermal conductivity", "of": {"temperature_K": 300}, "method": {"name": "the phonons' Boltzmann equation with three-phonon, four-phonon and isotope scattering, and wave-like tunnelling between branches, on forces from r²SCAN", "program": "The DFT code, phono3py 4.13 and FourPhonon 1.3, with our own scripts for the force constants", "known_error": "In our test of r²SCAN near 300 K on 44 crystals that are bonded in three dimensions, it lay typically 13% above single crystals' measured values and 50% above polycrystals', and one in ten was off by a factor of 2."}, "notes": ["The conductivity is a mean over directions, for the perfect lattice as it is at 0 K, whether or not that survives to this temperature.", "The force constants were fitted to the forces in 118 randomly displaced supercells, with Born charges found by perturbation theory with r²SCAN.", "The strongest bonds set the cubic forces' share, which says little of a loosely held atom.", "The carriers' medians are weighted by the heat that each mode carries, and that of the free path needn't be the product of the other two. These medians follow whichever modes still carry the heat, so more scattering can raise them.", "Branches are counted from the lowest at each wavevector.", "The phonons' mesh has 810 wavevectors, and a listed mode's share of the heat is that of all its equivalent wavevectors together. The modes nearest Γ also stand for the longer waves that the mesh misses, so their shares, and those of the lowest frequencies, depend on the mesh.", "The grains' walls are taken to scatter every phonon. The values by axis within one grain include tunnelling.", "The crystal is taken as perfectly ordered, and any mixing of its elements on one kind of site, as in a solid solution, would usually lower the conductivity, and greatly if their masses differ widely.", "An element's sites are numbered in the order in which the structure lists them.", "Wavevectors q are in the reciprocal axes of the conventional cell.", "The remaining notes are on the crystal's structure and ground state.", "The gap in r²SCAN is typically 20 to 30% too narrow, by our tests."], "values": {"conductivity_W_per_m_K": 53, "conductivity_by_axis_W_per_m_K": {"a": 42, "b": 54, "c": 62}, "isotopically_pure_conductivity_W_per_m_K": 59, "conductivity_in_100_nm_grains_W_per_m_K": 20, "conductivity_by_axis_within_one_100_nm_grain_W_per_m_K": {"a": 16, "b": 19, "c": 24}, "frequency_below_which_heat_is_carried_in_100_nm_grains_cm-1": {"50%": 133, "90%": 273}, "percent_of_heat_by_the_lowest_three_branches_in_100_nm_grains": 64, "lattice_thermal_diffusivity_mm2_per_s": 21, "isochoric_heat_capacity_MJ_per_m3_K": 2.52, "heat_carriers": {"median_free_path_nm": 210, "median_speed_km_per_s": 3.9, "median_lifetime_ps": 48, "percent_of_heat_capacity_that_carries_half_the_heat": 1.2}, "frequency_below_which_heat_is_carried_cm-1": {"50%": 89, "90%": 203}, "percent_of_heat_by_frequency_cm-1": {"0 to 50": 18, "50 to 100": 38, "100 to 150": 25, "150 to 200": 8, "200 to 250": 5, "250 to 300": 3, "over 300": 3}, "percent_of_heat_by_branch": {"1": 28, "2": 36, "3": 19, "4": 2, "5": 2, "6": 2, "7 to 36": 9}, "modes_that_carry_the_most_heat": [{"branch": 2, "at": "q = (0, 0, 1/9)", "equivalent_wavevectors": 2, "frequency_cm-1": 33, "speed_km_per_s": 4.4, "lifetime_ps": 550, "percent_of_heat": 3.1}, {"branch": 2, "at": "q = (0, 1/9, 0)", "equivalent_wavevectors": 2, "frequency_cm-1": 31, "speed_km_per_s": 4.6, "lifetime_ps": 570, "percent_of_heat": 3.0}, {"branch": 1, "at": "q = (1/5, 1/9, 1/9)", "equivalent_wavevectors": 8, "frequency_cm-1": 52, "speed_km_per_s": 4.2, "lifetime_ps": 160, "percent_of_heat": 2.4}, {"branch": 3, "at": "q = (0, 1/9, 1/9)", "equivalent_wavevectors": 4, "frequency_cm-1": 73, "speed_km_per_s": 7.1, "lifetime_ps": 87, "percent_of_heat": 2.0}, {"branch": 3, "at": "q = (1/5, 0, 1/9)", "equivalent_wavevectors": 4, "frequency_cm-1": 72, "speed_km_per_s": 6.9, "lifetime_ps": 74, "percent_of_heat": 1.7}, {"branch": 3, "at": "q = (1/5, 1/9, 1/9)", "equivalent_wavevectors": 8, "frequency_cm-1": 86, "speed_km_per_s": 6.7, "lifetime_ps": 45, "percent_of_heat": 1.7}, {"branch": 2, "at": "q = (1/5, 1/9, 1/9)", "equivalent_wavevectors": 8, "frequency_cm-1": 54, "speed_km_per_s": 4.4, "lifetime_ps": 100, "percent_of_heat": 1.6}, {"branch": 2, "at": "q = (1/5, 1/9, 0)", "equivalent_wavevectors": 4, "frequency_cm-1": 43, "speed_km_per_s": 4.3, "lifetime_ps": 180, "percent_of_heat": 1.5}], "heat_capacity_weighted_anharmonic_linewidth_percent_of_frequency": 0.44, "cubic_forces_at_classical_thermal_displacements_percent_of_harmonic": 14, "four_phonon_percent_of_heat_carrying_phonons_scattering": 2, "tunnelling_percent_of_conductivity": 0}, "structure": {"cell": {"a": 9.542, "b": 5.514, "c": 5.046}, "sites": [["Li", "4a", 0, 0.158, 0], ["Ge", "8b", 0.1635, 0.3332, 0.4952], ["N", "4a", 0, 0.2016, 0.5971], ["N", "8b", 0.1874, 0.3518, 0.1269]], "relaxed_in": "r²SCAN", "starting_structure": "a calculated one from the Materials Project"}, "ground_state": {"method": "r²SCAN", "program": "dft", "energy_above_hull_meV_per_atom": 0, "magnetic_order": "none"}, "notes_on_the_results": {"notes": ["The conductivity would be 3% higher without four-phonon scattering, and 1% lower in the relaxation-time approximation.", "Our own correction for the longest sound waves, which phono3py's mesh samples poorly, gives 12% of the conductivity.", "By the fitted force constants, the lowest optical mode at Γ is 166 cm⁻¹, moving the atoms mostly along b, with 79% of its kinetic energy on Ge and 18% on N; and the lowest mode of the waves that double the cell, at the zone-boundary point q = (1, 0, 0), is 97 cm⁻¹, moving the atoms mostly along b, with 78% of its kinetic energy on Ge and 21% on N (18% on N2). A mode can be low because its atoms are heavy, so these shares needn't show which atom is held most loosely.", "A separate calculation of its harmonic spectrum, by frozen waves, found no imaginary mode at its own wavevectors."]}, "run_times": {"this_property": ["Drawing of randomly displaced supercells: 3 s on 4 vCPUs (AMD EPYC).", "r²SCAN single point, 120 runs: from 6 s (36 atoms, 2×2×2 k-mesh) to 1.8 min (60 atoms, 12 k-points) on 4 vCPUs, summing to 37 min.", "r²SCAN single point, 2 runs: 8 s (48 atoms, 12 k-points) and 11 s (60 atoms, 9 k-points) on 16 vCPUs.", "r²SCAN DFPT permittivity and Born charges with their ground state (12 atoms, 72 k-points, further k-points of its own for the field's response): 14 s on 4 vCPUs (Intel Xeon 6975P-C).", "phono3py and FourPhonon, phonon Boltzmann transport with three-phonon scattering and randomly sampled four-phonon processes, after a fit of force constants to given forces (12 atoms, 810 three-phonon q-points): 5.4 min on 16 vCPUs (AMD EPYC).", "Together these used 4.0 vCPU-hours."]}}